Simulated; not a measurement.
{"material": "amorphous SiO₂/largely crystalline HfO₂ with an oxide layer of 75% Te and 25% Sr", "family": "dipole layers between amorphous silica and largely crystalline hafnia", "design": {"dopant": "Sr", "codopant": "Te", "share": 75}, "added_cations_1e14_per_cm2": {"Sr": 1.81, "Te": 5.44}, "method": "Learned potentials made this structure. NEP89 quenched the two films, and PET-MAD relaxed them, and then, with every mass set to 25 u, melted the middle of the stack at 5000 K, held it at 3200 K for 4.5 ps, cooled it to 1400 K in 9 ps and then to 100 K, and relaxed it. r²SCAN at 500 eV (PAW, Γ point, dipole correction) then relaxed it for up to 12 steps, towards 0.12 eV/Å. Atoms tagged 0 stayed where the potentials put them, and those tagged 2 moved as one body. The undoped stacks' and crystalline oxides' values were calculated beforehand in the DFT code, with the same PAW files. A threshold shift is the vacuum step of a blank, which is the same stack with a layer of HfO₂, less this stack's.", "check_against_measurements": "This method missed its check: for six elements, differences between mean shifts were 0.32 V off, where 0.25 was allowed and predicting no change gives 0.44. That supports a large change's direction, and not its size. The other quantities are unchecked. Measured with Sr alone, in other stacks: the most negative of five caps of unknown dose (Kirsch et al., Applied Physics Letters, 2008), whose shifts were 0.25 to 0.6 V in size (Sivasubramani et al., VLSI Symposium 2007). No measured shift was compared for Te.", "limits": "There is no silicon channel, gate metal or fixed charge, and the layer was put at the interface by hand. The potentials have no explicit long-range electrostatics. PET-MAD's energies favour large dipoles more than r²SCAN's do, so it probably exaggerates differences between layers. The slab's free faces can set its gap. The melt's height is fixed by an assumed volume for each oxide, which the added thickness mostly repeats.", "note": "This is one small glass. Its step scatters from glass to glass by 0.6 to 1.2 V, depending on the layer, so only the mean of many is a prediction. A state's shares are as the DFT code divides it among the atoms, and another division would give other shares.", "zero_of_the_shifts": "The blank only adds HfO₂ to HfO₂, which should shift nothing, yet its vacuum step lies 0.26 ± 0.05 V from that of the stack with no layer, for an unknown cause. So the zero of these shifts is unsure by about that much, and those from the blank were mostly more negative than the measured ones.", "threshold_shift_of_all_cells_V": {"mean": -0.873, "standard_error": 0.079, "cells": 127, "mean_from_the_stack_with_no_layer": -0.61}, "r2SCAN": {"vacuum_step_hafnia_less_silica_eV": -1.398, "slab_gap_eV": 3.353, "highest_filled_state_shares": {"O": 0.83, "Si": 0.0, "Hf": 0.04, "Sr": 0.0, "Te": 0.12}, "lowest_empty_state_shares": {"O": 0.43, "Si": 0.01, "Hf": 0.02, "Sr": 0.01, "Te": 0.53}, "threshold_shift_V": 0.4, "largest_force_left_eV_per_angstrom": 0.115, "dopants": {"Sr": {"effective_coordination_number": 5.21, "oxygen_bond_angstrom": 2.5, "share_of_its_oxygens_on_Si": 0.36, "share_of_its_oxygens_on_Hf": 0.36}, "Te": {"effective_coordination_number": 3.27, "oxygen_bond_angstrom": 1.927, "share_of_its_oxygens_on_Si": 0.11, "share_of_its_oxygens_on_Hf": 0.61}}, "Si_O_Si_bridges": 47, "oxygens_on_one_Si": 3, "O_O_bonds": 0}, "structure_from_the_learned_potentials": {"cell_angstrom": [10.5, 10.5, 30.0], "elements": "O O Si Si Si Si O Si O O O Si O O O O O O O O Si Si Si Si O O O O O O O Si O O O O O O Si O Si O O O Si Si Si Si O O Si Si Si O O O Si O O O O O O Si Si Si O O O O O O Hf O O O Hf O Hf O O Hf Hf O Hf O O O O Hf O Hf Hf O O O O O O O O O O O O O O O O Hf O O Hf Hf O Hf O O O O Hf Hf Hf O Hf Hf Hf Hf O O O O O O Hf O O O O Hf Hf O O Hf O O O O O Sr O Te O O Te Te Te O O O Te O O Sr O Te", "tags": "0100001111100111010100100100001000100110110110111110111110110001001100001121112222212221222111221122212121111112122221121212122112112221121121211111111111111111111111", "positions_angstrom": [[1.488, 1.186, 7.023], [3.554, 1.468, 9.887], [5.208, 3.607, 6.368], [2.001, 6.512, 8.588], [0.108, 1.765, 7.718], [2.524, 10.424, 6.798], [0.487, 4.803, 11.623], [7.849, 1.318, 11.938], [3.027, 3.168, 11.722], [3.763, 0.583, 12.339], [6.931, 2.557, 12.273], [10.142, 4.735, 8.018], [2.964, 9.984, 8.316], [7.476, 8.459, 10.706], [4.676, 9.628, 10.34], [7.762, 0.19, 13.137], [0.076, 7.246, 5.224], [6.729, 6.044, 11.728], [6.92, 10.474, 6.236], [5.537, 9.204, 12.868], [5.449, 0.636, 6.57], [6.545, 5.991, 6.509], [4.013, 4.475, 11.523], [3.738, 6.014, 6.232], [5.057, 3.62, 7.984], [6.671, 3.989, 10.084], [7.717, 6.801, 5.753], [5.443, 2.107, 5.891], [2.614, 6.814, 5.4], [1.752, 9.341, 5.866], [2.13, 7.135, 10.086], [5.653, 4.68, 9.047], [9.348, 0.839, 7.209], [1.266, 7.563, 7.592], [7.409, 0.564, 10.542], [9.539, 5.99, 7.197], [3.376, 6.123, 7.817], [3.175, 8.467, 12.111], [9.522, 5.084, 11.005], [9.103, 8.836, 6.339], [4.315, 9.607, 11.926], [0.165, 1.743, 9.319], [10.342, 3.314, 7.238], [9.433, 1.688, 11.736], [6.838, 4.21, 11.719], [9.23, 7.217, 6.153], [2.911, 1.592, 11.371], [6.937, 9.371, 13.68], [4.352, 4.983, 10.013], [9.328, 4.616, 9.444], [10.449, 0.957, 10.721], [4.172, 0.146, 9.195], [2.428, 7.118, 11.674], [8.482, 4.343, 11.988], [9.248, 6.695, 11.264], [1.245, 7.008, 12.849], [7.771, 7.24, 11.72], [7.96, 9.428, 8.433], [1.408, 0.975, 11.418], [9.768, 9.986, 10.383], [6.523, 4.466, 5.942], [3.907, 4.44, 5.804], [3.986, 0.092, 6.05], [8.162, 9.726, 10.003], [1.427, 7.761, 5.976], [8.323, 10.082, 7.007], [5.306, 4.24, 12.413], [3.134, 5.722, 12.091], [5.176, 6.732, 6.042], [1.083, 5.178, 8.628], [6.45, 5.825, 8.16], [5.37, 0.556, 8.189], [7.365, 1.584, 20.608], [3.918, 5.545, 19.201], [7.504, 4.239, 22.954], [2.093, 7.351, 16.312], [5.748, 9.667, 19.366], [9.325, 5.659, 21.09], [7.505, 8.02, 24.333], [0.51, 6.774, 22.751], [4.005, 4.245, 22.963], [5.755, 5.356, 23.237], [4.003, 8.023, 24.338], [0.95, 8.095, 18.672], [5.755, 0.112, 23.245], [0.505, 4.244, 22.963], [9.254, 1.474, 24.726], [4.072, 8.387, 18.345], [2.254, 1.479, 24.733], [4.004, 2.775, 24.357], [5.755, 1.476, 24.723], [0.525, 7.043, 20.543], [2.276, 4.237, 19.5], [6.89, 3.574, 16.713], [2.255, 9.172, 24.77], [2.255, 3.924, 24.776], [5.74, 8.015, 20.584], [0.664, 0.053, 14.758], [9.251, 3.92, 24.775], [0.507, 9.498, 22.953], [3.997, 1.526, 22.77], [5.787, 0.241, 21.108], [2.253, 6.729, 24.716], [2.121, 4.663, 17.225], [7.503, 1.522, 22.768], [3.696, 2.909, 18.962], [2.214, 2.844, 20.993], [5.662, 5.442, 21.108], [0.11, 5.954, 14.958], [7.789, 7.264, 20.471], [0.137, 3.156, 19.495], [3.993, 6.774, 22.752], [0.388, 6.495, 17.15], [0.507, 8.022, 24.338], [5.757, 9.167, 24.765], [2.255, 0.117, 23.251], [7.505, 9.494, 22.947], [7.82, 3.366, 19.768], [9.115, 2.686, 15.346], [4.003, 9.499, 22.953], [9.564, 9.018, 18.463], [0.504, 2.774, 24.358], [3.894, 1.735, 20.592], [9.256, 6.724, 24.705], [0.533, 1.56, 20.657], [9.255, 5.355, 23.237], [2.254, 5.362, 23.242], [4.005, 6.874, 20.664], [5.643, 2.812, 20.858], [5.758, 3.921, 24.776], [9.36, 6.869, 18.911], [2.254, 0.33, 21.048], [5.753, 6.727, 24.704], [0.506, 1.526, 22.77], [7.505, 2.772, 24.354], [2.234, 5.601, 21.13], [9.176, 0.842, 21.087], [9.253, 9.165, 24.763], [3.052, 5.106, 14.617], [9.265, 4.725, 19.228], [9.256, 0.111, 23.246], [9.498, 8.41, 20.759], [7.503, 6.768, 22.749], [2.263, 9.647, 19.243], [6.787, 9.513, 15.243], [7.289, 5.726, 19.177], [2.096, 10.132, 17.156], [9.462, 4.851, 17.161], [6.891, 0.766, 18.826], [7.442, 1.081, 16.321], [4.656, 6.347, 16.536], [8.269, 4.294, 15.683], [0.455, 0.072, 19.265], [9.57, 0.118, 17.083], [5.913, 4.326, 19.512], [3.779, 8.086, 16.468], [3.741, 4.621, 16.273], [2.419, 8.14, 20.655], [4.012, 0.24, 19.186], [9.762, 8.025, 16.66], [1.144, 5.129, 13.54], [7.872, 8.042, 13.206], [0.768, 5.57, 19.05], [10.15, 8.44, 14.279], [7.567, 8.75, 18.956], [0.754, 0.815, 16.414]]}, "structure_after_r2SCAN": {"cell_angstrom": [10.5, 10.5, 30.0], "elements": "O O Si Si Si Si O Si O O O Si O O O O O O O O Si Si Si Si O O O O O O O Si O O O O O O Si O Si O O O Si Si Si Si O O Si Si Si O O O Si O O O O O O Si Si Si O O O O O O Hf O O O Hf O Hf O O Hf Hf O Hf O O O O Hf O Hf Hf O O O O O O O O O O O O O O O O Hf O O Hf Hf O Hf O O O O Hf Hf Hf O Hf Hf Hf Hf O O O O O O Hf O O O O Hf Hf O O Hf O O O O O Sr O Te O O Te Te Te O O O Te O O Sr O Te", "tags": "0100001111100111010100100100001000100110110110111110111110110001001100001121112222212221222111221122212121111112122221121212122112112221121121211111111111111111111111", "positions_angstrom": [[1.488, 1.186, 7.023], [3.58, 1.478, 9.885], [5.208, 3.607, 6.368], [2.001, 6.512, 8.588], [0.108, 1.765, 7.718], [2.524, 10.424, 6.798], [0.506, 4.698, 11.514], [7.86, 1.226, 11.993], [3.033, 3.179, 11.706], [3.76, 0.595, 12.337], [6.954, 2.484, 12.278], [10.142, 4.735, 8.018], [2.964, 9.984, 8.316], [7.532, 8.364, 10.661], [4.652, 9.614, 10.333], [7.724, 0.129, 13.233], [0.076, 7.246, 5.224], [6.738, 5.968, 11.653], [6.92, 10.474, 6.236], [5.51, 9.167, 12.812], [5.449, 0.636, 6.57], [6.545, 5.991, 6.509], [4.062, 4.456, 11.517], [3.738, 6.014, 6.232], [5.057, 3.62, 7.984], [6.666, 3.914, 10.047], [7.717, 6.801, 5.753], [5.443, 2.107, 5.891], [2.614, 6.814, 5.4], [1.752, 9.341, 5.866], [2.165, 7.141, 10.07], [5.653, 4.68, 9.047], [9.348, 0.839, 7.209], [1.266, 7.563, 7.592], [7.41, 0.458, 10.614], [9.539, 5.99, 7.197], [3.376, 6.123, 7.817], [3.128, 8.49, 12.123], [9.522, 5.044, 10.989], [9.103, 8.836, 6.339], [4.279, 9.612, 11.91], [0.123, 1.739, 9.323], [10.342, 3.314, 7.238], [9.44, 1.581, 11.778], [6.859, 4.12, 11.674], [9.23, 7.217, 6.153], [2.918, 1.602, 11.354], [6.862, 9.28, 13.692], [4.369, 4.975, 10.009], [9.295, 4.645, 9.423], [10.453, 0.922, 10.712], [4.172, 0.146, 9.195], [2.483, 7.099, 11.648], [8.494, 4.266, 11.955], [9.275, 6.639, 11.378], [1.283, 6.867, 12.749], [7.76, 7.172, 11.715], [7.96, 9.428, 8.433], [1.424, 0.971, 11.376], [9.794, 9.94, 10.368], [6.523, 4.466, 5.942], [3.907, 4.44, 5.804], [3.986, 0.092, 6.05], [8.187, 9.669, 10.003], [1.427, 7.761, 5.976], [8.323, 10.082, 7.007], [5.347, 4.17, 12.396], [3.264, 5.752, 12.066], [5.176, 6.732, 6.042], [1.083, 5.178, 8.628], [6.45, 5.825, 8.16], [5.37, 0.556, 8.189], [7.329, 1.419, 20.184], [3.814, 5.465, 18.689], [7.466, 4.097, 22.533], [2.011, 7.321, 15.828], [5.71, 9.536, 18.896], [9.295, 5.534, 20.705], [7.467, 7.878, 23.912], [0.471, 6.631, 22.33], [3.966, 4.103, 22.542], [5.717, 5.213, 22.816], [3.965, 7.881, 23.917], [0.913, 7.98, 18.263], [5.717, -0.031, 22.824], [0.467, 4.102, 22.542], [9.216, 1.332, 24.304], [3.999, 8.355, 17.85], [2.216, 1.337, 24.312], [3.966, 2.633, 23.936], [5.717, 1.334, 24.302], [0.479, 6.948, 20.17], [2.185, 4.11, 19.108], [6.94, 3.514, 16.305], [2.217, 9.029, 24.348], [2.216, 3.781, 24.355], [5.676, 7.87, 20.099], [0.765, -0.096, 14.328], [9.213, 3.777, 24.354], [0.469, 9.356, 22.532], [3.959, 1.384, 22.349], [5.788, 0.075, 20.674], [2.215, 6.586, 24.295], [2.045, 4.66, 16.869], [7.465, 1.379, 22.347], [3.607, 2.792, 18.555], [2.159, 2.717, 20.613], [5.546, 5.266, 20.677], [0.076, 5.767, 14.689], [7.776, 7.189, 20.081], [0.104, 3.034, 19.089], [3.954, 6.632, 22.331], [0.415, 6.372, 16.8], [0.468, 7.879, 23.916], [5.719, 9.025, 24.344], [2.217, -0.025, 22.829], [7.467, 9.352, 22.525], [7.781, 3.225, 19.355], [9.198, 2.62, 14.998], [3.965, 9.356, 22.532], [9.54, 8.906, 18.008], [0.466, 2.632, 23.936], [3.839, 1.626, 20.181], [9.218, 6.582, 24.284], [0.492, 1.425, 20.235], [9.216, 5.213, 22.816], [2.216, 5.219, 22.82], [3.962, 6.715, 20.22], [5.618, 2.668, 20.42], [5.72, 3.779, 24.354], [9.315, 6.786, 18.567], [2.205, 0.2, 20.631], [5.715, 6.585, 24.282], [0.468, 1.384, 22.349], [7.466, 2.63, 23.932], [2.227, 5.46, 20.718], [9.144, 0.7, 20.657], [9.215, 9.022, 24.342], [3.119, 4.782, 14.412], [9.227, 4.617, 18.854], [9.218, -0.031, 22.825], [9.478, 8.299, 20.428], [7.465, 6.626, 22.328], [2.243, 9.523, 18.837], [6.588, 9.395, 15.24], [7.272, 5.59, 18.841], [2.103, 10.012, 16.73], [9.442, 4.762, 16.811], [6.851, 0.652, 18.389], [7.456, 1.064, 15.964], [4.567, 6.477, 16.015], [8.328, 4.215, 15.291], [0.44, -0.03, 18.806], [9.609, -0.016, 16.582], [5.929, 4.173, 19.106], [3.646, 8.178, 15.971], [3.787, 4.692, 16.128], [2.399, 8.011, 20.232], [3.977, 0.134, 18.804], [9.711, 7.866, 16.278], [1.205, 4.964, 13.383], [7.793, 7.976, 13.192], [0.691, 5.465, 18.71], [10.184, 8.302, 13.966], [7.579, 8.677, 18.61], [0.783, 0.706, 15.956]]}, "run_times": ["melt and quench of 2 cells with the learned potential PET-MAD, 64 runs (166 atoms): 2,461 to 4,590 s each on 4 vCPUs (AMD EPYC, Intel Xeon).", "r²SCAN relaxation, 128 runs (166 atoms): 135 to 1,340 s each on 16 vCPUs (AMD EPYC, Intel Xeon).", "HSE06 single point, 3 runs (166 atoms): 553 to 999 s each on 16 vCPUs (AMD EPYC, Intel Xeon)."]}